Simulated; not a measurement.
{"formula": "Ag2Au3Al2", "space_group": "C2/m", "property": "plasma frequency and Fermi velocity", "method": {"name": "r²SCAN", "program": "The DFT code and BoltzTraP2 26.3.1", "known_error": "In our tests on 28 metals, its plasma frequencies missed the measured ones by 13% in the median and were mostly too high, most of all in the magnets Fe and FeSn, at 1.7 and 2.6 times the measured."}, "notes": ["BoltzTraP2 interpolated the bands from 513 irreducible k-points. The sums over the Fermi surface are at 300 K, without spin–orbit coupling. The plasma frequency is Drude's, unscreened. All electrons are taken to have one mean free path λ, which isn't calculated. Correlations that make electrons heavier are left out."], "structure": {"cell": {"a": 9.238, "b": 4.141, "c": 6.799, "beta": 110.49}, "sites": [["Ag", "4i", 0.3544, 0, 0.2173], ["Au", "2a", 0, 0, 0], ["Au", "4i", 0.1283, 0, 0.4448], ["Al", "4i", 0.3515, 0, 0.7953]], "relaxed_in": "r²SCAN", "starting_structure": "a calculated one from the Alexandria database"}, "values": {"plasma_frequency_eV": 6.51, "rms_fermi_velocity_1e5_m_per_s": 10.6, "resistivity_times_mean_free_path_1e-16_ohm_m2": 12.7, "lowest_plasma_frequency_eV": 5.98, "highest_plasma_frequency_eV": 6.8, "resistivity_times_mean_free_path_along_best_axis_1e-16_ohm_m2": 11.8, "resistivity_times_mean_free_path_along_worst_axis_1e-16_ohm_m2": 14.2}, "ground_state": {"method": "r²SCAN", "program": "dft", "energy_above_hull_meV_per_atom": 101, "magnetic_order": "none"}, "notes_on_the_results": {"notes": ["The plasma frequency is 6.80 eV along b, 6.72 along c and 5.98 normal to the bc plane, with a root mean square of 6.51. On their own k-mesh, these sums have 0.25 states per eV and atom at the Fermi level.", "The resistivity times λ is 11.8 × 10⁻¹⁶ Ω m² at 9° from c, 12.3 along b and 14.2 at 9° from the normal to the bc plane, with a harmonic mean of 12.7."]}, "run_times": {"this_property": ["r²SCAN single point with band energies, 3 runs (7 atoms, 400 k-points): from 10 s (bands at 184 k-points) to 17 s (bands at 320 k-points) on 16 vCPUs (AMD EPYC), summing to 42 s.", "BoltzTraP2, band interpolation and Boltzmann transport, 2 runs (7 atoms): 9 s (4 bands, 184 irreducible k-points) and 13 s (5 bands, 513 irreducible k-points) on 4 vCPUs (AMD EPYC).", "Together these used 13 vCPU-minutes."]}}